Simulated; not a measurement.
{"property": "adsorption energy", "adsorbate": "CoCp2", "adsorbate_name": "bis(cyclopentadienyl)cobalt", "adsorbate_formula": "C10H10Co", "surface": "Ir(111), with a quarter layer of O in fcc hollows (2×2)", "series": ["Adsorption of compounds of Co on Ir(111), with a quarter layer of O in fcc hollows (2×2), changing the ligands", "Adsorption of the compounds MCp2 on Ir(111), with a quarter layer of O in fcc hollows (2×2), changing the central atom M", "Adsorption of CoCp2 on metals with adsorbed O, changing the metal, with its usual cover of O"], "definition": "The energy of the slab with one adsorbate, less those of the relaxed clean slab and the free adsorbate, so that a negative one means binding. It has no zero-point, thermal or spin–orbit term.", "method": "Plane-wave PAW DFT, with a dipole correction and Gaussian smearing of 0.2 eV, extrapolated to none. r²SCAN+rVV10 relaxed the slabs at a cutoff of 570 eV with a shifted 2×2 mesh, and their energies are single points with a shifted 3×3 mesh. rev-vdW-DF2 and vdW-DF2 each relaxed the lowest structure and its references again, with no search of its own (so a looser form may be lower in it) and with the slab scaled to its own lattice, at 510 eV (570 for vdW-DF2). The free adsorbate is in a box, at Γ with 0.01 eV of smearing, relaxed from a conformer that the learned potential OrbMol chose. The DFT code's cutoffs are the middle of a smooth edge, and its single points have its search for lower electronic states. The slab's runs have no spin, and that with the adsorbate was tested for a magnetic state.", "slab": "The slab was cut from the bulk crystal, with 4 atomic layers. The lowest 2 are held at the bulk's places. Its cell has 64 Ir and 4 O, and one adsorbate on one side, which is 0.98 per nm².", "search": "The learned potential PET-MAD with D3 and another learned potential proposed poses from 240 starts and 48 further moves. DFT took a few steps in 14 trials, and went on to relax 4. The search was for the whole molecule, and didn't look for its reactions, whose products may lie much lower. A further search with PET-MAD, from 80 more starts, let the molecule's ligands slip on its metal, and DFT's trials include its best whole poses. Starts were put in contact, so a barrier may lie between the gas and a structure here.", "known_errors": "This sort of face wasn't checked against measurements. On others r²SCAN+rVV10 mostly bound small adsorbates too strongly, with mean errors of 23% for atoms, radicals and CO on bare metals, 31% for other molecules there and 41% on bare conducting compounds. Against the RPA on its own structures, on Cu, Ru, Mo and TiN, r²SCAN+rVV10 bound molecules more strongly by 0.42 eV on average (44%, in 38 cases), and atoms and radicals by 0.45 eV (12%, in 17). rev-vdW-DF2 did so by 21% and 13%. In 70 random cases, two searches that were at least as thorough as this one differed by over 0.05 eV in five (by up to 1.2 eV, or about 50%), and in a sixth only one of them found a minimum with the molecule whole. So a lower structure is missed in a few per cent or more. In 25 cases, 1.3 to 2 times the area moved the energy by 0.02 eV on average (1%), and 0.19 at most. On ten metallic faces two more held layers moved CO's and O's energies by 0.06 eV on average (2%), and by 0.13 at most. ", "adsorption_energy_eV": {"r²SCAN+rVV10": -1.88, "rev-vdW-DF2": -1.83, "vdW-DF2": -1.39}, "agreement": "The 3 functionals agree on the sign. They span 0.49 eV, or 26% of r²SCAN+rVV10's value.", "log10_of_the_desorption_rate_per_s": {"about": "Only an estimate, which takes the binding energy for the barrier. Its prefactor of 1e16 per second is assumed, and could be off by two or three powers of ten. Each 0.1 eV of error in the energy is about another, and r²SCAN+rVV10 mostly binds too strongly, so the true rate is probably higher, and may lie outside the range. A reaction may come first.", "150 °C": {"r²SCAN+rVV10": -6, "range_over_the_functionals": [-6, -1]}, "300 °C": {"r²SCAN+rVV10": -1, "range_over_the_functionals": [-1, 4]}}, "in_r²SCAN+rVV10": {"geometry": {"about": "A bond here is a distance within 0.4 Å of the sum of two covalent radii, or 0.3 Å with H, and a partial one within about 0.7 Å.", "binding": "Its C is near enough to the surface's Ir for a long or partial bond.", "bonds_to_the_surface": {"adsorbate C (which had bonds to 2 C, 1 H and 1 Co) to surface Ir": {"ang": [2.65], "bond_index_ICOBI": [0.14]}}, "height_of_its_lowest_C_over_the_outermost_O_ang": 1.39, "its_most_changed_bonds_free_and_adsorbed_ang": {"Co–C": [[2.123, 2.028], [2.123, 2.032], [2.109, 2.024], [2.11, 2.045]], "C–C": [[1.405, 1.429], [1.414, 1.435], [1.442, 1.425], [1.405, 1.422]]}, "largest_move_in_the_slab_but_for_H_ang": {"Ir": 0.04}, "shortest_distance_to_its_periodic_images_ang": 5.87}, "parts_of_the_energy_eV": {"straining_the_slab": 0.05, "straining_the_adsorbate": 0.2, "between_its_periodic_images_without_the_slab": -0.01, "joining_the_two_in_those_shapes": -2.12}, "rVV10's_term_within_the_whole_eV": -0.66, "bader_charges_e": {"net_on_the_adsorbate's_atoms": 0.61, "at_its_closest_bonds_before_and_after": {"adsorbate C (which had bonds to 2 C, 1 H and 1 Co)": [-0.13, -0.12], "surface Ir": [-0.06, -0.05]}}, "dipole_of_the_free_adsorbate_debye": 0.04, "work_function_clean_and_covered_eV": [5.76, 3.09], "d_band_centre_of_the_clean_site_from_the_fermi_level_eV": {"Ir": -2.27}, "moments_muB": {"free_adsorbate": 1.0, "clean_slab": 0.0, "slab_with_the_adsorbate": 0.0, "of_which_on_the_adsorbate_by_hirshfeld": 0.0}, "other_relaxed_structures": [{"binding": "1 of its C is bonded to 1 Ir of the surface; 1 of its H is bonded to 1 Ir of the surface.", "closest_bonds": ["adsorbate C (which had bonds to 2 C, 1 H and 1 Co) to surface Ir, 2.15 Å", "adsorbate H (which had bonds to 1 C) to surface Ir, 1.77 Å"], "energy_from_the_same_zero_eV": -1.87}, {"binding": "No atom of it is within bonding distance of the surface, and it has no ordinary hydrogen bond.", "energy_from_the_same_zero_eV": -1.87}], "structure": {"about": "In Å, from the slab's nearest atom, with z along the outward normal.", "cell_ang": [[10.844, 0.0, 0.0], [-5.422, 9.391, 0.0], [0.0, 0.0, 29.0]], "adsorbate": ["Co 2.88 -1.52 3.45", "C 1.35 -1.16 4.73", "C 2.60 -0.90 5.38", "C 3.37 -2.09 5.35", "C 2.60 -3.10 4.68", "C 1.35 -2.53 4.32", "H 0.57 -0.45 4.55", "H 2.91 0.05 5.78", "H 4.37 -2.21 5.72", "H 2.92 -4.10 4.46", "H 0.56 -3.02 3.76", "C 3.80 -0.06 2.37", "C 4.57 -1.26 2.36", "C 3.77 -2.29 1.80", "C 2.52 -1.72 1.38", "C 2.52 -0.36 1.82", "H 4.12 0.90 2.74", "H 5.58 -1.37 2.71", "H 4.05 -3.33 1.68", "H 1.64 -2.29 1.13", "H 1.69 0.32 1.71"], "nearest_atoms_of_the_slab": ["O 0.00 0.00 0.00", "O 2.71 -4.69 0.00", "Ir 2.71 -1.56 -1.26", "O 5.43 0.01 -0.02", "Ir 1.30 -3.89 -1.24", "Ir -0.01 -1.62 -1.24", "Ir 4.12 -3.89 -1.24", "Ir 1.40 0.82 -1.24", "Ir 5.43 -1.62 -1.24", "Ir 4.01 0.83 -1.23"]}}, "as_the_other_functionals_relaxed_it": {"rev-vdW-DF2": {"lattice_longer_by_percent": 0.6, "distance_from_its_C_to_Ir_ang": 2.67}, "vdW-DF2": {"lattice_longer_by_percent": 4.0, "binding": "No atom of it is within bonding distance of the surface, and it has no ordinary hydrogen bond.", "distance_from_its_C_to_Ir_ang": 3.25}}, "orbital_levels_from_the_vacuum_eV": {"about": "An empty level within 1.2 eV of the vacuum is left out.", "r²SCAN+rVV10": {"free_adsorbate": {"highest_filled": -3.04, "lowest_empty": -2.17}}}, "runs_below": "They are those on the slab with its adsorbate, and any that ran out of memory. The references' had like inputs, and are left out with their warnings. The first steps were stopped after six on purpose, which the DFT code can call a failure.", "run_times": ["relaxations with a learned potential, and not DFT (89 atoms): 42 s on one shared H100.", "search for poses with the learned potential PET-MAD-S 1.6.0 and D3, 2 runs (89 atoms): 1,162 to 1,644 s each on 16 vCPUs (AMD EPYC).", "r²SCAN+rVV10 first steps from several poses in the DFT code, 4 runs (89 atoms): 1,014 to 3,699 s each on 8 vCPUs (AMD EPYC, Intel Xeon).", "r²SCAN+rVV10 relaxation, 3 runs (89 atoms): 246 to 409 s each on 8 vCPUs (AMD EPYC, Intel Xeon).", "run in the DFT code that needed more memory, 3 runs: 1,698 to 4,576 s each on 8 vCPUs (AMD EPYC, Intel Xeon).", "r²SCAN+rVV10 relaxation, 3 runs (89 atoms): 1,030 to 1,225 s each on 16 vCPUs (AMD EPYC, Intel Xeon).", "r²SCAN+rVV10 single point (89 atoms): 1,259 s on 16 vCPUs (AMD EPYC).", "r²SCAN+rVV10 single point, 2 runs (89 atoms): 401 to 1,676 s each on 8 vCPUs (AMD EPYC, Intel Xeon).", "rev-vdW-DF2 relaxation (89 atoms): 837 s on 8 vCPUs (Intel Xeon).", "rev-vdW-DF2 single point (89 atoms): 160 s on 8 vCPUs (Intel Xeon).", "vdW-DF2 relaxation (89 atoms): 1,292 s on 8 vCPUs (Intel Xeon).", "vdW-DF2 single point (89 atoms): 150 s on 16 vCPUs (Intel Xeon)."]}